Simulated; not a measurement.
{"formula": "La3Te4", "space_group": "I-43d", "property": "relaxed structure and ground state", "method": {"name": "SCAN", "program": "VASP 6.6.1", "in_general": "The crystal is relaxed with density functional theory in VASP, a plane-wave PAW code, using SCAN, a meta-GGA functional, with spin. DFT starts from a learned potential's guess (PET-MAD or PET-OMat) where that lies near the starting structure, and from the starting structure too where the guess goes far. A few collinear magnetic orders are tried wherever a moment survives, and the relaxation keeps the starting symmetry unless such an order lowers it. All this is at 0 K, for perfectly ordered crystals, without zero-point energy, spin–orbit coupling, a Hubbard U or long-range dispersion forces. VASP gives the energies, forces and stresses, and our own optimiser moves the atoms and the cell, with the stress corrected for the finite cutoff."}, "structure": {"cell": {"a": 9.692}, "sites": [["La", "12a", 0.375, 0, 0.25], ["Te", "16c", 0.0755, 0.0755, 0.0755]], "relaxed_in": "SCAN", "starting_structure": "a measured one from the Crystallography Open Database", "before_relaxation": {"space_group": "I-43d", "cell": {"a": 9.619}, "sites": [["La", "12a", 0.375, 0, 0.25], ["Te", "16c", 0.083, 0.083, 0.083]]}}, "values": {"volume_Å3_per_atom": 32.51, "density_g_per_cm3": 6.76, "formation_energy_eV_per_atom": -1.771, "band_gap_eV": 0.0, "magnetic_order": "none"}, "measured": ["Measured at an unlisted temperature: a = 9.619 Å (Inorganic Materials (USSR) 1, 943, 1965; COD 1537887). The relaxed volume is 2.3% larger. In the measured cell, the relaxed fractional coordinates put every atom within 0.13 Å of its measured place."], "notes_on_the_results": {"notes": ["Relaxed La₃Te₄: space group I-43d, 14 atoms in the primitive cell, 32.51 Å³ per atom, 6.76 g/cm³", "Neighbours: La has 8 Te (4 at 3.27 and 4 at 3.44 Å). Te has 6 La (3 at 3.27 and 3 at 3.44 Å).", "DFT ends in this structure both from the starting structure and from a learned potential's guess.", "Formation energy: −1.771 eV per atom, from double hcp La (space group P6_3/mmc) and trigonal Te (space group P3_121).", "Magnetism: no moments.", "This is the lowest state found from two collinear starts. On the structure relaxed from parallel spins, rougher runs with fewer k-points give the states these energies in meV per La: parallel, −3.5; no moments, 0. With each relaxed and with the full k-points, none of them keeps its moments.", "Band gap (SCAN): none, so it is a metal. The density of states at the Fermi level, averaged over about 0.1 eV, is 0.91 per eV per atom."]}, "run_times": {"this_calculation": ["VASP, SCAN single point, 7 runs (14 atoms): from 5.9 min (3×3×3 k-mesh, spin-polarised, light settings) to 22 min (5×5×5 k-mesh, spin-polarised) on 4 vCPUs (AMD EPYC), summing to 82 min.", "The learned potential PET-OMat, finite-difference Hessian to precondition DFT's relaxation, 2 runs (14 atoms): 9 s each on 4 vCPUs (Intel Xeon).", "VASP, SCAN relaxation (14 atoms, 4×4×4 k-mesh, 3 steps): 5.4 min on 16 vCPUs (AMD EPYC).", "VASP, SCAN relaxation (14 atoms, 3×3×3 k-mesh, 4 steps): 14 min on 4 vCPUs (AMD EPYC).", "VASP, SCAN single point with band energies (14 atoms, 5×5×5 k-mesh, bands at 32 k-points): 5.4 min on 16 vCPUs (AMD EPYC).", "Together these used 9.3 vCPU-hours."]}}